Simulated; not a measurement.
{"formula": "Bi4O4Se3", "space_group": "Amm2", "property": "shifts of the vibrations at Γ with pressure", "method": {"name": "harmonic modes at Γ, from force constants by perturbation theory in r²SCAN, in cells with 2% less and more volume, with the shape and atoms relaxed", "program": "The DFT code, with our own scripts for the modes and their slopes", "known_error": "In our tests on 14 insulators without moments, half of 62 measured slopes, all under 10 cm⁻¹ per GPa, were met within 0.4, and nine in ten within 1.1."}, "notes": ["A Grüneisen parameter is −d ln ν/d ln V, and a slope is that times the frequency over the bulk modulus, both at zero pressure and 0 K.", "A line whose frequency is imaginary or zero is given no shift.", "Under 50 cm⁻¹ neither a Grüneisen parameter nor a slope counts as a value, since a small error in the forces can change them much.", "In our tests, two codes' Grüneisen parameters differed by up to 0.15 for lines above 170 cm⁻¹, and mostly by up to 0.4 for those from 90 to 150, and none under 90 was compared. For a line near 90 cm⁻¹ that pressure softens fast, they were −5.9 and −4.4.", "Polar modes are taken at their transverse frequencies.", "A negative frequency is an imaginary one.", "The vibrations are calculated without spin–orbit coupling, which can shift them with such heavy atoms.", "The remaining notes are on the crystal's structure and ground state.", "The ground state's two gaps alone don't show whether spin–orbit coupling has inverted the bands.", "Without spin–orbit coupling, the gap in r²SCAN of a compound of Pb, Bi or Po can be far wider than the real one, as it is in PbTe and Bi₂Te₃.", "With spin–orbit coupling a gap in r²SCAN is usually too narrow, unless the bands are inverted, so it needn't be nearer the real one than the gap without."], "caution": "Some of these results are doubtful; see the notes after them.", "values": {"highest_mode_slope_cm-1_per_GPa": 3.0, "highest_mode_gruneisen_parameter": 0.54, "least_gruneisen_parameter_of_modes_from_50_cm-1": -0.41, "modes": [{"frequency_cm-1": -24, "symmetry": "B1", "allowed_in": "Raman and infrared", "gruneisen_parameter": null, "slope_cm-1_per_GPa": null, "kinetic_energy_and_motion": "Bi 56%, Se 40%"}, {"frequency_cm-1": 29, "symmetry": "B2", "allowed_in": "Raman and infrared", "gruneisen_parameter": null, "slope_cm-1_per_GPa": null, "kinetic_energy_and_motion": "Se 52%, Bi 43%"}, {"frequency_cm-1": 42, "symmetry": "A2", "allowed_in": "Raman", "gruneisen_parameter": null, "slope_cm-1_per_GPa": null, "kinetic_energy_and_motion": "Bi 99%"}, {"frequency_cm-1": 50, "symmetry": "B1", "allowed_in": "Raman and infrared", "gruneisen_parameter": null, "slope_cm-1_per_GPa": null, "kinetic_energy_and_motion": "Bi 55%, Se 42%"}, {"frequency_cm-1": 56, "symmetry": "B2", "allowed_in": "Raman and infrared", "gruneisen_parameter": 4.0, "slope_cm-1_per_GPa": 3.0, "kinetic_energy_and_motion": "Bi 96%"}, {"frequency_cm-1": 64, "symmetry": "B1", "allowed_in": "Raman and infrared", "gruneisen_parameter": 5.6, "slope_cm-1_per_GPa": 4.8, "kinetic_energy_and_motion": "Bi 60%, Se 32%"}, {"frequency_cm-1": 73, "symmetry": "B2", "allowed_in": "Raman and infrared", "gruneisen_parameter": 2.6, "slope_cm-1_per_GPa": 2.5, "kinetic_energy_and_motion": "Se 62%, Bi 36%"}, {"frequency_cm-1": 76, "symmetry": "A1", "allowed_in": "Raman and infrared", "gruneisen_parameter": 0.8, "slope_cm-1_per_GPa": 0.8, "kinetic_energy_and_motion": "Bi 88%"}, {"frequency_cm-1": 78, "symmetry": "B2", "allowed_in": "Raman and infrared", "gruneisen_parameter": 2.4, "slope_cm-1_per_GPa": 2.5, "kinetic_energy_and_motion": "Se 53%, Bi 47%"}, {"frequency_cm-1": 83, "symmetry": "B1", "allowed_in": "Raman and infrared", "gruneisen_parameter": 5.0, "slope_cm-1_per_GPa": 5.5, "kinetic_energy_and_motion": "Bi 51%, Se 42%"}, {"frequency_cm-1": 87, "symmetry": "A1", "allowed_in": "Raman and infrared", "gruneisen_parameter": 3.0, "slope_cm-1_per_GPa": 3.5, "kinetic_energy_and_motion": "Se 71%, Bi 27%"}, {"frequency_cm-1": 99, "symmetry": "A1", "allowed_in": "Raman and infrared", "gruneisen_parameter": 2.5, "slope_cm-1_per_GPa": 3.3, "kinetic_energy_and_motion": "Se 92%"}, {"frequency_cm-1": 100, "symmetry": "A2", "allowed_in": "Raman", "gruneisen_parameter": 3.1, "slope_cm-1_per_GPa": 4.2, "kinetic_energy_and_motion": "Se 98%"}, {"frequency_cm-1": 121, "symmetry": "B1", "allowed_in": "Raman and infrared", "gruneisen_parameter": 1.2, "slope_cm-1_per_GPa": 1.9, "kinetic_energy_and_motion": "Se 49%, Bi 47%"}, {"frequency_cm-1": 126, "symmetry": "A1", "allowed_in": "Raman and infrared", "gruneisen_parameter": 1.9, "slope_cm-1_per_GPa": 3.2, "kinetic_energy_and_motion": "Bi 97%"}, {"frequency_cm-1": 127, "symmetry": "B1", "allowed_in": "Raman and infrared", "gruneisen_parameter": 1.2, "slope_cm-1_per_GPa": 2.1, "kinetic_energy_and_motion": "Se 50%, Bi 48%"}, {"frequency_cm-1": 151, "symmetry": "A1", "allowed_in": "Raman and infrared", "gruneisen_parameter": 1.0, "slope_cm-1_per_GPa": 2.0, "kinetic_energy_and_motion": "Bi 98%"}, {"frequency_cm-1": 194, "symmetry": "B1", "allowed_in": "Raman and infrared", "gruneisen_parameter": 2.88, "slope_cm-1_per_GPa": 7.4, "kinetic_energy_and_motion": "O 79%, Se 17%; stretches Bi–O"}, {"frequency_cm-1": 223, "symmetry": "A1", "allowed_in": "Raman and infrared", "gruneisen_parameter": -0.41, "slope_cm-1_per_GPa": -1.2, "kinetic_energy_and_motion": "Se 99%"}, {"frequency_cm-1": 232, "symmetry": "B2", "allowed_in": "Raman and infrared", "gruneisen_parameter": 1.52, "slope_cm-1_per_GPa": 4.7, "kinetic_energy_and_motion": "O 90%; stretches Bi–O"}, {"frequency_cm-1": 289, "symmetry": "B1", "allowed_in": "Raman and infrared", "gruneisen_parameter": 1.22, "slope_cm-1_per_GPa": 4.7, "kinetic_energy_and_motion": "O 96%; stretches Bi–O"}, {"frequency_cm-1": 296, "symmetry": "A2", "allowed_in": "Raman", "gruneisen_parameter": 1.41, "slope_cm-1_per_GPa": 5.5, "kinetic_energy_and_motion": "O 98%; stretches Bi–O"}, {"frequency_cm-1": 297, "symmetry": "B2", "allowed_in": "Raman and infrared", "gruneisen_parameter": 0.89, "slope_cm-1_per_GPa": 3.5, "kinetic_energy_and_motion": "O 98%; stretches Bi–O"}, {"frequency_cm-1": 317, "symmetry": "A1", "allowed_in": "Raman and infrared", "gruneisen_parameter": 0.41, "slope_cm-1_per_GPa": 1.7, "kinetic_energy_and_motion": "O 97%; stretches Bi–O"}, {"frequency_cm-1": 328, "symmetry": "B1", "allowed_in": "Raman and infrared", "gruneisen_parameter": 1.56, "slope_cm-1_per_GPa": 6.8, "kinetic_energy_and_motion": "O 91%; stretches Bi–O"}, {"frequency_cm-1": 342, "symmetry": "A1", "allowed_in": "Raman and infrared", "gruneisen_parameter": 0.85, "slope_cm-1_per_GPa": 3.8, "kinetic_energy_and_motion": "O 98%; stretches Bi–O"}, {"frequency_cm-1": 365, "symmetry": "B1", "allowed_in": "Raman and infrared", "gruneisen_parameter": 1.2, "slope_cm-1_per_GPa": 5.8, "kinetic_energy_and_motion": "O 100%; stretches Bi–O"}, {"frequency_cm-1": 378, "symmetry": "A1", "allowed_in": "Raman and infrared", "gruneisen_parameter": 0.59, "slope_cm-1_per_GPa": 3.0, "kinetic_energy_and_motion": "O 94%; stretches Bi–O"}, {"frequency_cm-1": 407, "symmetry": "B2", "allowed_in": "Raman and infrared", "gruneisen_parameter": 0.66, "slope_cm-1_per_GPa": 3.6, "kinetic_energy_and_motion": "O 99%; stretches Bi–O"}, {"frequency_cm-1": 419, "symmetry": "A1", "allowed_in": "Raman and infrared", "gruneisen_parameter": 0.54, "slope_cm-1_per_GPa": 3.0, "kinetic_energy_and_motion": "O 97%; stretches Bi–O"}], "bulk_modulus_GPa": 75, "percent_change_of_axes_for_1_percent_of_volume": {"a": 0.28, "b": 0.17, "c": 0.55}}, "structure": {"cell": {"a": 8.379, "b": 3.923, "c": 13.282}, "sites": [["Bi", "2a", 0, 0, 0], ["Bi", "2b", 0.5, 0, 0.0165], ["Bi", "4c", 0.2324, 0, 0.6879], ["O", "2a", 0, 0, 0.5824], ["O", "2b", 0.5, 0, 0.612], ["O", "4c", 0.2402, 0, 0.0848], ["Se", "2a", 0, 0, 0.2969], ["Se", "4c", 0.3542, 0, 0.3516]], "relaxed_in": "r²SCAN", "starting_structure": "a calculated one, made by putting other elements into a structure from the Materials Project or the Crystallography Open Database and relaxing it with the learned potential PET-OMat"}, "ground_state": {"method": "r²SCAN", "program": "dft", "energy_above_hull_meV_per_atom": 49, "magnetic_order": "none"}, "notes_on_the_results": {"notes": ["The line at 29 cm⁻¹ would turn imaginary within the range of volume, so its slope holds only close to the relaxed crystal.", "The lowest frequency is too near zero to tell whether the crystal would distort, since for such a vibration a real one under 36 cm⁻¹ can't be told from an imaginary one.", "Its harmonic spectrum, by frozen waves, has a mode of 24i cm⁻¹ at Γ, so the crystal may distort at 0 K, and all of this is for the undistorted structure."]}, "run_times": {"this_property": ["r²SCAN relaxation in a fixed cell, 6 runs (11 atoms, 240 k-points): from 20 s (3 steps) to 39 s (6 steps) on 16 vCPUs (AMD EPYC), summing to 2.7 min.", "r²SCAN DFPT Γ-point phonons with their ground state, 4 runs (11 atoms): from 35 s (120 k-points) to 2.2 min (432 k-points) on 16 vCPUs (AMD EPYC), summing to 6.5 min.", "Together these used 2.5 vCPU-hours."]}}